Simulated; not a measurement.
{"formula": "ZrRh3B", "space_group": "Pm-3m", "property": "optical response and colour of a metal", "method": {"name": "r²SCAN", "program": "dft", "known_error": "In our tests on 21 metals, its reflectance near 633 nm missed the measured one by 4 percentage points in the median, but by 19 to 28 in copper, TiN and AuAl₂, and in an earlier test by 38 in VN."}, "notes": ["The spectrum is that of independent particles, without local fields or spin–orbit coupling. The free electrons' damping isn't calculated, but taken as 0.1 eV. The transitions between bands are smeared by 0.1 eV, and their lifetimes, which would smooth peaks and dips, are left out.", "A reflectance is a flat surface's at normal incidence, and the colour is that of its mirror reflection in daylight. They and ε are means over polarisations. The film is free-standing and has that mean ε, and the sunlight is AM1.5G. The sphere is far smaller than the wavelength, and a value for a range is a mean over photon energy. The dip is the lowest clear local minimum from 390 to 750 nm, and its place is only rough."], "caution": "Some of these results are doubtful; see the notes after them.", "values": {"unscreened_plasma_energy_of_free_electrons_eV": null, "lowest_plasmon_eV": null, "interband_onset_eV": null, "reflectance_percent": {"450 nm": 63, "550 nm": 45, "633 nm": 45, "650 nm": 45}, "permittivity_at_633_nm": {"ε1": 12, "ε2": 16}, "dip_in_reflectance": {"wavelength_nm": 580, "reflectance_percent": 44}, "interband_ε2": {"0.5 eV": 8.9, "0.75 eV": 17, "1 eV": 27, "1.25 eV": 42, "1.5 eV": 33, "2 eV": 16, "3 eV": 36, "5 eV": 11}, "colour_CIELAB": {"L*": 74, "a*": 4, "b*": -14, "C*": 15}, "sunlight_absorbed_by_an_opaque_piece_percent": 46, "daylight_through_a_10_nm_film_percent": 24, "absorption_of_a_small_sphere_in_water_um2_per_um3": {"400 to 700 nm": 6.1, "700 to 1350 nm": 3.2}, "mean_interband_ε2_from_800_to_2500_nm": 27}, "structure": {"cell": {"a": 4.11}, "sites": [["Zr", "1a", 0, 0, 0], ["Rh", "3c", 0, 0.5, 0.5], ["B", "1b", 0.5, 0.5, 0.5]], "relaxed_in": "r²SCAN", "starting_structure": "a calculated one from the Materials Project"}, "ground_state": {"method": "r²SCAN", "program": "dft", "energy_above_hull_meV_per_atom": 36, "magnetic_order": "none"}, "notes_on_the_results": {"notes": ["In this method it is a semimetal, whose few free carriers depend on how the Fermi level is smeared. Their plasma energy comes out about 1.0 eV, which is too rough to count as a value, and the plasmon gets none either.", "Up to 8 eV, the mean ε₂ of the transitions between bands has local peaks of 43 at 1.3 eV, 44 at 2.8 eV and 7.1 at 7.5 eV. It is already over 1 at 0.3 eV, the lowest energy that is looked at, so no onset is given.", "Between 0.5 and 5 eV, a small sphere of it in water absorbs with its most prominent peak at 1.79 eV, where its cross-section for each volume is 7.4 μm² per μm³ and ε is 8.1 + 19i. By 5 eV that cross-section has risen further, to 49. The sphere's plasmon needs ε₁ near −3.5 and a small ε₂."]}, "run_times": {"this_property": ["r²SCAN single point with independent-particle optics (5 atoms, 864 k-points, 43 empty bands): 1.9 min on 4 vCPUs (Intel Xeon)."]}}